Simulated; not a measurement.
{"material": "amorphous Hf₆₆Sc₂₀Zr₁₄ oxide", "family": "amorphous high-κ oxides", "design": {"base": "Hf", "second": "Sc", "second_percent": 20, "third": "Zr", "third_percent": 14, "fourth": null, "fourth_percent": 0, "nitrogen": 0}, "nominal_atomic_percent": {"Hf": 22.76, "O": 65.52, "Sc": 6.9, "Zr": 4.83}, "method": "One cell of this glass, which learned potentials quenched from the melt and DFT then relaxed. One cell's values scatter about the glass's. Springs kept the hot anions from pairing. So fast a quench leaves more disorder than a real glass has, and the composition may really crystallise or unmix. VASP then calculated the cells in r²SCAN+rVV10 at one k-point, without spin. A cell counts as relaxed if no force is over 0.15 eV/Å. A learned potential proposes how the ions follow a strain or a field, and directions in which it slides are pinned. That can leave one cell's modulus a fifth too high. The moduli are Voigt's averages, an upper bound. Neighbours are counted within 1.32 times the cation's usual distance to its three nearest anions, and their means are over the cations. The mean bond length averages each kind of bond's median. The formation energy is from the elements' crystals and molecules, whose runs had their own cutoff and k-meshes, with no correction. The electrons' responses are plain r²SCAN's. The spectrum is of independent electrons on a finer mesh, with the empty bands raised by HSE06's shift. Tauc's line is fitted where α is 30,000 to 200,000 per cm, and no gap is given where it ends well below the cells' lowest transitions. The index is at 633 nm, from ε∞ in a finite field, with that spectrum's dispersion.", "check_against_measurements": {"summary": "Against measurements on dense films and bulk glasses of oxides and oxynitrides, this method's mean error, and its root-mean-square error in a change, were: density 1% low and 5% (45 cases); Young's modulus 18% low and 21% (29 cases); index 1% high and 3% (34 cases); dielectric constant κ 3% low and 37% (76 cases); Tauc gap 13% low and 23% (31 cases, and 1 with no value). Over amorphous materials of all sorts, they were 1% high and 2% for 50 bond lengths, and 1% high and 13% for 53 coordination numbers. No formation energy or thermal conductivity was compared.", "properties": {"density": {"bar": "met", "least_change_taken_as_resolved": "12%"}, "Young's modulus": {"bar": "missed, with an error in a change of 21% (23% among films), against a bar of 11% and 64% for predicting no change", "least_change_taken_as_resolved": "26%"}, "refractive index": {"bar": "missed, with an error in a change of 4.1% among films, against a bar of 3.5% and 19% for predicting no change", "least_change_taken_as_resolved": "7%"}, "dielectric constant κ": {"bar": "missed, with an error in a change of 37% (45% among films), against a bar of 15% and 90% for predicting no change", "least_change_taken_as_resolved": "57%"}, "Tauc gap": {"bar": "missed, with an error in a change of 23%, against a bar of 9% and 39% for predicting no change", "least_change_taken_as_resolved": "26%"}, "mean bond length": {"bar": "missed, with an error in a change of 2.7% among films, against a bar of 2% and 22% for predicting no change", "least_change_taken_as_resolved": "4%"}, "mean coordination number": {"bar": "missed, with an error in a change of 13% (15% among films), against a bar of 10% and 69% for predicting no change", "least_change_taken_as_resolved": "17%"}}}, "atoms_in_the_cell": {"Hf": 23, "O": 65, "Sc": 6, "Zr": 5}, "density_g_per_cm3": 7.682, "youngs_modulus_gpa": 116.191, "mean_coordination": 6.147, "mean_bond_length_angstrom": 2.098, "formation_energy_ev_per_atom": -3.708, "static_dielectric_constant": 17.395, "refractive_index": 2.067, "tauc_gap_ev": 5.553, "bulk_modulus_gpa": 114.662, "shear_modulus_gpa": 43.645, "electronic_dielectric_constant": 4.146, "hse06_gap_between_levels_at_gamma_ev": 5.291, "failures": [], "structure_from_the_learned_potential": {"cubic_cell_side_angstrom": 10.864, "positions_angstrom": {"Hf": [[1.841, 2.411, 0.347], [4.997, 7.485, 9.269], [0.601, 5.807, 5.701], [3.177, 0.518, 5.927], [4.014, 6.144, 5.95], [7.67, 9.562, 2.469], [6.478, 1.51, 0.194], [4.409, 3.277, 8.376], [9.981, 10.404, 0.495], [4.281, 4.912, 0.335], [10.344, 7.741, 8.652], [8.09, 6.764, 4.318], [7.367, 4.394, 9.558], [4.129, 10.844, 9.098], [8.943, 4.598, 6.921], [10.62, 7.761, 2.657], [5.498, 0.697, 3.772], [2.073, 7.685, 0.018], [9.74, 2.087, 8.838], [5.117, 6.61, 3.031], [6.847, 1.424, 6.869], [7.387, 9.891, 9.174], [10.176, 4.285, 2.981]], "O": [[6.518, 1.723, 2.213], [7.343, 10.679, 4.091], [3.144, 3.537, 9.962], [8.756, 2.47, 7.005], [4.626, 2.631, 3.832], [9.631, 0.511, 5.252], [0.672, 0.637, 0.975], [10.159, 6.326, 7.255], [5.56, 4.889, 1.938], [5.646, 9.898, 2.498], [5.619, 9.3, 8.277], [4.131, 7.164, 1.36], [10.464, 2.45, 3.889], [7.603, 7.806, 5.907], [4.875, 7.741, 4.76], [6.123, 0.784, 9.051], [9.704, 0.13, 9.484], [8.555, 8.164, 9.395], [0.234, 3.871, 1.303], [0.151, 7.52, 4.68], [2.29, 2.296, 5.315], [6.942, 2.158, 4.924], [7.452, 5.402, 7.846], [2.402, 0.82, 9.815], [6.518, 5.52, 4.3], [1.181, 6.98, 1.596], [7.799, 10.605, 7.352], [2.917, 4.119, 1.54], [3.995, 4.444, 6.935], [4.009, 1.545, 7.6], [6.069, 5.966, 10.191], [9.282, 5.238, 5.003], [0.141, 3.916, 6.497], [9.427, 4.16, 8.86], [6.988, 7.49, 2.444], [6.353, 3.096, 7.903], [5.102, 7.105, 7.326], [8.609, 5.437, 10.861], [1.077, 4.725, 4.017], [3.393, 6.334, 9.918], [1.292, 10.789, 5.248], [9.079, 0.256, 2.203], [2.796, 10.193, 7.545], [2.212, 6.605, 6.424], [3.562, 10.861, 3.949], [3.608, 8.919, 9.923], [4.748, 0.349, 0.216], [5.619, 3.407, 10.4], [0.582, 6.495, 9.834], [8.935, 8.66, 3.827], [6.233, 8.531, 10.635], [9.269, 8.563, 1.191], [8.336, 3.443, 2.912], [9.41, 6.168, 2.656], [0.365, 1.257, 7.639], [0.314, 9.667, 3.141], [8.098, 2.432, 10.155], [7.691, 10.636, 0.254], [5.308, 0.132, 5.841], [0.369, 2.85, 9.917], [2.59, 9.406, 1.442], [2.304, 1.888, 2.348], [0.612, 9.049, 10.072], [3.783, 5.368, 4.044], [10.851, 9.142, 7.295]], "Sc": [[1.086, 10.545, 8.617], [7.71, 7.157, 0.376], [10.538, 4.788, 10.464], [6.365, 3.688, 3.375], [5.971, 8.736, 6.24], [4.562, 9.307, 0.979]], "Zr": [[8.608, 1.503, 3.698], [2.841, 3.535, 3.525], [10.507, 9.581, 5.273], [0.303, 2.016, 5.765], [1.897, 10.779, 2.674]]}}, "structure_relaxed_by_dft": {"cubic_cell_side_angstrom": 10.827, "positions_angstrom": {"Hf": [[1.841, 2.41, 0.343], [4.991, 7.462, 9.24], [0.606, 5.779, 5.704], [3.151, 0.513, 5.895], [4.032, 6.155, 5.927], [7.639, 9.541, 2.446], [6.46, 1.52, 0.206], [4.39, 3.274, 8.334], [9.941, 10.363, 0.485], [4.273, 4.895, 0.335], [10.294, 7.707, 8.613], [8.071, 6.748, 4.302], [7.336, 4.378, 9.514], [4.135, 10.802, 9.051], [8.896, 4.563, 6.882], [10.593, 7.721, 2.642], [5.468, 0.691, 3.761], [2.068, 7.656, 0.003], [9.701, 2.072, 8.808], [5.096, 6.609, 3.017], [6.801, 1.399, 6.861], [7.381, 9.857, 9.166], [10.133, 4.271, 2.977]], "O": [[6.515, 1.716, 2.222], [7.31, 10.634, 4.081], [3.132, 3.524, 9.923], [8.719, 2.424, 6.982], [4.603, 2.615, 3.82], [9.58, 0.502, 5.244], [0.67, 0.641, 0.952], [10.114, 6.285, 7.234], [5.551, 4.884, 1.939], [5.618, 9.872, 2.479], [5.595, 9.28, 8.274], [4.115, 7.155, 1.337], [10.434, 2.43, 3.862], [7.635, 7.791, 5.905], [4.898, 7.747, 4.738], [6.141, 0.793, 9.013], [9.588, 0.111, 9.435], [8.514, 8.119, 9.375], [0.242, 3.862, 1.298], [0.118, 7.465, 4.669], [2.278, 2.293, 5.302], [6.901, 2.149, 4.921], [7.422, 5.409, 7.818], [2.403, 0.817, 9.768], [6.483, 5.517, 4.317], [1.191, 6.937, 1.583], [7.719, 10.506, 7.288], [2.909, 4.113, 1.537], [3.988, 4.437, 6.885], [4.03, 1.537, 7.552], [6.055, 5.942, 10.165], [9.261, 5.205, 4.971], [0.127, 3.886, 6.485], [9.382, 4.136, 8.815], [6.966, 7.469, 2.441], [6.343, 3.108, 7.887], [5.121, 7.101, 7.3], [8.598, 5.414, 10.824], [1.069, 4.715, 4.007], [3.39, 6.303, 9.87], [1.267, 10.752, 5.238], [9.073, 0.251, 2.209], [2.795, 10.147, 7.514], [2.221, 6.611, 6.391], [3.536, 10.812, 3.93], [3.587, 8.889, 9.878], [4.739, 0.359, 0.198], [5.596, 3.387, 10.37], [0.593, 6.476, 9.777], [8.91, 8.633, 3.798], [6.22, 8.512, 10.613], [9.234, 8.528, 1.183], [8.295, 3.439, 2.922], [9.36, 6.146, 2.629], [0.374, 1.247, 7.633], [0.31, 9.617, 3.13], [8.081, 2.428, 10.145], [7.659, 10.603, 0.29], [5.286, 0.121, 5.817], [0.362, 2.833, 9.883], [2.568, 9.375, 1.43], [2.304, 1.886, 2.336], [0.583, 9.028, 10.047], [3.775, 5.363, 4.029], [10.803, 9.108, 7.273]], "Sc": [[1.095, 10.494, 8.584], [7.697, 7.118, 0.394], [10.51, 4.766, 10.414], [6.331, 3.689, 3.397], [6.01, 8.752, 6.238], [4.54, 9.28, 0.967]], "Zr": [[8.562, 1.497, 3.689], [2.815, 3.537, 3.52], [10.436, 9.525, 5.251], [0.286, 1.985, 5.745], [1.875, 10.747, 2.664]]}}, "run_times": ["melt and quench on the learned potential PET-MAD-S 1.6 (with VASP's single points, to correct its pressure), 6 runs (96 to 104 atoms): 5,856 to 10,837 s each on 4 vCPUs (AMD EPYC).", "r²SCAN+rVV10 relaxation in VASP, 6 runs (96 to 104 atoms): 298 to 1,497 s each on 16 vCPUs (AMD EPYC, Intel Xeon).", "r²SCAN response to a field in VASP, 4 runs (99 to 104 atoms): 1,790 to 3,824 s each on 16 vCPUs (AMD EPYC).", "r²SCAN+rVV10 force constants in VASP, 4 runs (99 to 104 atoms): 446 to 1,274 s each on 16 vCPUs (AMD EPYC).", "r²SCAN+rVV10 elastic constants in VASP, 6 runs (96 to 104 atoms): 558 to 1,457 s each on 16 vCPUs (AMD EPYC, Intel Xeon).", "HSE06 levels in VASP, 4 runs (99 to 104 atoms): 185 to 516 s each on 16 vCPUs (AMD EPYC, Intel Xeon).", "r²SCAN optical spectrum in VASP, 4 runs (99 to 104 atoms): 716 to 1,108 s each on 16 vCPUs (AMD EPYC, Intel Xeon)."]}